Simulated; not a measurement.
{"formula": "Ba2CaMnN4", "space_group": "Pbca", "property": "electric field gradients and quadrupole couplings", "method": {"name": "r²SCAN", "program": "dft", "known_error": "In our tests on 74 crystals, none a known magnet or with a U, 83 quadrupole couplings lay typically 10% from the measured ones, but small ones can be far off, and in four salts with nearly degenerate d orbitals Fe's Mössbauer splittings were mostly 1.6 to 3 times too large."}, "notes": ["The gradients are for atoms at rest. Vzz is the tensor's principal value of largest size. A coupling is the size of eQVzz/h, for the isotope's tabulated quadrupole moment Q (Stone, IAEA, INDC(NDS)-0833, 2021). A site's number counts its element's sites in the structure's order.", "The gradients are those of the magnetic state, whose order, uneven filling of the orbitals or slight distortion can give a site a gradient or an asymmetry that the structure's symmetry forbids. Where it makes a site's atoms differ, the largest is given. An NQR line leaves out the hyperfine field of that order, which would split it.", "The remaining notes are on the crystal's structure and ground state.", "r²SCAN can give a metal moments that are too large, or that the real one lacks, and can choose the wrong order."], "caution": "Some of these results are doubtful; see the notes after them.", "structure": {"cell": {"a": 9.673, "b": 11.564, "c": 10.099}, "sites": [["Ba", "8c", 0.1155, 0.1436, 0.0346], ["Ba", "8c", 0.1887, 0.6169, 0.7405], ["Ca", "8c", 0.036, 0.6046, 0.1151], ["Mn", "8c", 0.2202, 0.6224, 0.4066], ["N", "8c", 0.0971, 0.534, 0.3342], ["N", "8c", 0.137, 0.7266, 0.502], ["N", "8c", 0.1735, 0.1906, 0.2952], ["N", "8c", 0.1735, 0.0374, 0.5058]], "relaxed_in": "r²SCAN", "starting_structure": "a guess, made by putting other elements into another crystal's structure, and relaxing or resizing it with learned potentials"}, "values": {"sites": {"Ba1": {"Vzz_1e21_V_per_m2": -10.8, "asymmetry": 0.19, "isotope": "137Ba", "quadrupole_coupling_size_MHz": 61.7, "highest_NQR_line_MHz": 31.0}, "Ba2": {"Vzz_1e21_V_per_m2": 9.75, "asymmetry": 0.92, "isotope": "137Ba", "quadrupole_coupling_size_MHz": 55.7, "highest_NQR_line_MHz": 31.5}, "Ca": {"Vzz_1e21_V_per_m2": 2.89, "asymmetry": 0.89, "isotope": "43Ca", "quadrupole_coupling_size_MHz": 2.85, "highest_NQR_line_MHz": 0.56}, "Mn": {"Vzz_1e21_V_per_m2": -4.13, "asymmetry": 0.83, "Vzz_axis": "at 55° to its shortest bond (to N)", "isotope": "55Mn", "quadrupole_coupling_size_MHz": 33.0, "highest_NQR_line_MHz": 8.96}, "N1": {"Vzz_1e21_V_per_m2": -2.39, "asymmetry": 0.37, "isotope": "14N", "quadrupole_coupling_size_MHz": 1.18, "highest_NQR_line_MHz": 0.993}, "N2": {"Vzz_1e21_V_per_m2": -1.55, "asymmetry": 0.33, "isotope": "14N", "quadrupole_coupling_size_MHz": 0.767, "highest_NQR_line_MHz": 0.638}, "N3": {"Vzz_1e21_V_per_m2": -1.58, "asymmetry": 0.47, "isotope": "14N", "quadrupole_coupling_size_MHz": 0.78, "highest_NQR_line_MHz": 0.675}, "N4": {"Vzz_1e21_V_per_m2": -1.4, "asymmetry": 0.48, "isotope": "14N", "quadrupole_coupling_size_MHz": 0.693, "highest_NQR_line_MHz": 0.603}}}, "ground_state": {"method": "r²SCAN", "program": "dft", "energy_above_hull_meV_per_atom": 0, "magnetic_order": "ferromagnetic", "kind_of_order_is_decided_in_this_method": false}, "notes_on_the_results": {"notes": ["By Löwdin's projections, Mn's d orbitals hold 5.41 electrons, and dxy + dx²−y² − (dxz + dyz)/2 − dz² is −0.19, with z along the axis of Vzz. These counts move charge from anions to cations, so they compare only between sites with like neighbours, and to about 0.03 electron. A positive imbalance makes Vzz more positive, but uneven p orbitals, which aren't counted, often outweigh it.", "At Ba1, Ba2, Ca, N1, N2, N3 and N4, a coarser mesh of k-points may change the gradient by up to a quarter, or by 0.04 × 10²¹ V/m² where it is small.", "Where the asymmetry is near 1, Vzz's sign and axis say little.", "The remaining notes are on the crystal's structure and ground state.", "The magnetic order is undecided, since the lowest states are too close to rank with confidence.", "The ground state's Fermi level lies about 0.5 eV above a gap of about 0.8 eV, with 8 electrons between them for every 64 atoms.", "Without a U, r²SCAN may turn an insulating nitride with moments into a metal: in our tests HSE06 opened a gap of over 0.3 eV in 12 of 40 such metals."]}, "run_times": {"this_property": ["r²SCAN single point with electric field gradients, 2 runs (64 atoms, spin-polarised): 2.1 min (54 k-points) and 4.9 min (96 k-points) on 16 vCPUs (AMD EPYC).", "r²SCAN single point (64 atoms, 96 k-points, spin-polarised): 4.5 min on 16 vCPUs (AMD EPYC).", "Together these used 3.1 vCPU-hours."]}}